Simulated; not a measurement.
{"formula": "CdGa4As4Se", "space_group": "R3m", "property": "relaxed structure and formation energy", "method": {"name": "r²SCAN", "program": "dft", "known_error": "On compounds other than oxides and halides in our tests, it missed measured formation enthalpies by 0.06 eV per atom and volumes by 1.6% on average. Its competing phases and elements may have used one too. Put on one zero, their energies agreed within 0.13 meV per atom in nine of ten, but about one magnetic run in fifty ended in another state."}, "notes": ["A learned potential took the relaxation's first steps, and DFT finished it. No distortion of lower symmetry was looked for, except any that an order of spins or orbitals brings, so the crystal may be unstable against one.", "The hull is built from a list of measured and predicted phases of these elements, in the same method. Most of those were relaxed by a learned potential and then loosely by DFT, which in a few left the potential's cell as it was.", "A label such as Ga1 counts that element's sites, in the structure's order.", "Our list of phases has no other structure of this formula, so none was compared.", "The relaxed crystal is itself among the listed phases, one from the Materials Project."], "values": {"formation_energy_eV_per_atom": -0.492, "energy_above_hull_meV_per_atom": 24, "cohesive_energy_eV_per_atom": 3.14, "band_gap_eV": 0.75, "gap_is_direct": true, "least_direct_gap_eV": 0.75, "density_g_per_cm3": 5.37, "volume_Å3_per_atom": 23.8, "magnetic_order": "none", "dimensions_of_bonding": 3, "is_polar": true, "nearest_neighbours_Å": {"Ga–Se": 2.43, "Ga–As": 2.46, "Cd–As": 2.59}, "neighbours": {"Cd": "1 As at 2.59 Å and 3 Se at 2.64 Å [CdAsSe₃ tetrahedron, angles 100 to 118°]", "Ga1, Ga2 and Ga4": "4 As at 2.47 Å [GaAs₄ tetrahedron]", "Ga3": "1 Se at 2.43 Å and 3 As at 2.46 Å [GaSeAs₃ tetrahedron]", "As1": "3 Ga at 2.47 Å and 1 Cd at 2.59 Å", "As2, As3 and As4": "4 Ga at 2.46 to 2.47 Å", "Se": "1 Ga at 2.43 Å and 3 Cd at 2.64 Å"}, "shortest_distances_of_other_pairs_Å": {"Ga–Ga": 4.0}, "lowest_mixture_of_other_formulas": [{"formula": "GaAs", "space_group": "F-43m", "share_of_atoms": 0.8, "formation_energy_eV_per_atom": -0.454, "structure_is_from": "the Materials Project"}, {"formula": "CdSe", "space_group": "P6_3mc", "share_of_atoms": 0.2, "formation_energy_eV_per_atom": -0.765, "structure_is_from": "the Materials Project"}], "energy_above_that_mixture_meV_per_atom": 24}, "structure": {"cell": {"a": 4.042, "c": 50.452}, "sites": [["Cd", "3a", 0, 0, 0], ["Ga", "3a", 0, 0, 0.1964], ["Ga", "3a", 0, 0, 0.4004], ["Ga", "3a", 0, 0, 0.5941], ["Ga", "3a", 0, 0, 0.7984], ["As", "3a", 0, 0, 0.0513], ["As", "3a", 0, 0, 0.2453], ["As", "3a", 0, 0, 0.4493], ["As", "3a", 0, 0, 0.8473], ["Se", "3a", 0, 0, 0.6422]], "relaxed_in": "r²SCAN", "before_relaxation": {"source": "a calculated one from the Materials Project", "space_group": "R3m", "cell": {"a": 4.113, "c": 50.942}, "sites": [["Cd", "3a", 0, 0, 0], ["Ga", "3a", 0, 0, 0.1969], ["Ga", "3a", 0, 0, 0.4002], ["Ga", "3a", 0, 0, 0.5948], ["Ga", "3a", 0, 0, 0.7985], ["As", "3a", 0, 0, 0.0513], ["As", "3a", 0, 0, 0.2461], ["As", "3a", 0, 0, 0.4494], ["As", "3a", 0, 0, 0.8477], ["Se", "3a", 0, 0, 0.6431]]}}, "notes_on_the_results": {"notes": ["Through its 1 As and 3 Se, Cd shares corners with 6 Cd (Cd–Se–Cd 100°) and 6 Ga. Through their 4 As, Ga1 and Ga4 each share corners with 12 Ga (Ga–As–Ga 108 to 110°). Through its 4 As, Ga2 shares corners with 3 Cd and 9 Ga (Ga–As–Ga 109 to 110°). Through its 3 As and 1 Se, Ga3 shares corners with 3 Cd and 9 Ga (Ga–As–Ga 108 to 110°).", "The formation energy is relative to hcp Cd, α-Ga, black As (not its usual form) and trigonal Se.", "No moments survive from a start with parallel spins.", "The band gap is direct, at Γ.", "At its size, the gap in r²SCAN is typically 20 to 40% too narrow, by our tests, and can be under half the real one."]}, "run_times": {"relaxation_and_ground_state": ["The learned potential PET-MAD, first guess at the structure, which DFT may not use (10 atoms): 13 s on 4 vCPUs (Intel Xeon).", "r²SCAN single point, 3 runs (10 atoms): from 12 s (196 k-points) to 19 s (49 k-points, spin-polarised) on 4 vCPUs, summing to 46 s.", "r²SCAN relaxation (10 atoms, 100 k-points, 4 steps): 19 s on 4 vCPUs (Intel Xeon 6975P-C).", "r²SCAN single point with band energies, 2 runs (10 atoms, 121 k-points): 15 s (bands at 3 k-points) and 48 s (bands at 72 k-points) on 4 vCPUs (Intel Xeon).", "Together these used 9.4 vCPU-minutes."]}}